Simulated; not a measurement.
{"formula": "Pt2Ag5", "space_group": "C2/m", "property": "Bader charges", "method": {"name": "r²SCAN, with Bader's analysis of the density", "program": "our DFT code", "known_error": "In our tests on over 100 crystals, our DFT code's and VASP's mean charges of an element differed by 0.01 e in the median, and by about 0.3 e at most, in perchlorates, where our DFT code's match a calculation with all the electrons."}, "notes": ["Sites are numbered by element in the order of the structure's list, and are given only where an element's atoms differ by 0.05 e or more.", "A Bader charge is not an oxidation state: in a salt it's usually smaller, and in an alloy it also counts how the atoms share the space.", "Our own script averages the atoms' charges, and gives any maximum of the density on a bond between two like atoms of a non-metal or metalloid to those atoms.", "Electrons between the atoms, as in an electride, count as an atom's unless the density has a maximum there.", "The values leave out spin–orbit coupling."], "structure": {"cell": {"a": 9.111, "b": 4.074, "c": 6.298, "beta": 96.91}, "sites": [["Pt", "4i", 0.2825, 0, 0.8633], ["Ag", "2a", 0, 0, 0], ["Ag", "4i", 0.1463, 0, 0.4285], ["Ag", "4i", 0.4311, 0, 0.2833]], "relaxed_in": "r²SCAN", "starting_structure": "a calculated one from the Alexandria database"}, "values": {"mean_charges_e": {"Pt": -0.38, "Ag": 0.15}, "charges_of_unlike_sites_e": {"Ag1": 0.2, "Ag2": 0.13, "Ag3": 0.15}, "mean_basin_volumes_Å3": {"Pt": 18.7, "Ag": 15.7}}, "ground_state": {"method": "r²SCAN", "program": "our DFT code", "energy_above_hull_meV_per_atom": 39, "magnetic_order": "none"}, "run_times": {"this_property": ["Our DFT code, r²SCAN single point with Bader charges (7 atoms, 768 k-points): 36 s on 4 vCPUs (AMD EPYC)."]}}